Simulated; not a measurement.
{"formula": "TeSe5", "space_group": "C2", "property": "point defect", "of": {"defect": "F on Se's site", "site": ["Se", "4c", 0.1149, 0.6164, 0.824]}, "method": {"name": "DD-RSH-CAM supercell at one k-point, with the atoms held where r²SCAN+rVV10 left them after a search in PBEsol, and corrected for its size", "program": "VASP 6.6.1, with our DFT code for the band gap and the permittivities, and pydefect 0.10.1 for the correction", "known_error": "Seventeen donors' levels were 0.19 eV from measured ones on average, but the six deeper than 0.1 eV were 0.4 off and the worst 1.7."}, "notes": ["Only the nearest neighbours are listed, so longer bonds may be left out.", "The remaining notes are on the crystal's structure and ground state.", "Without spin–orbit coupling, a narrow gap in r²SCAN+rVV10 of a compound of Sb, Te, Hg or Tl can be too wide as well as too narrow."], "caution": "Some of these results are doubtful; see the notes after them.", "structure": {"cell": {"a": 7.542, "b": 4.278, "c": 10.382, "beta": 90.66}, "sites": [["Te", "2a", 0, 0, 0], ["Se", "2b", 0, 0.9516, 0.5], ["Se", "4c", 0.1146, 0.6126, 0.3391], ["Se", "4c", 0.1149, 0.6164, 0.824]], "relaxed_in": "r²SCAN+rVV10", "starting_structure": "a calculated one, made by putting other elements into a structure from the Materials Project or the Crystallography Open Database and relaxing it with the learned potential PET-OMat"}, "values": {"host_band_gap_eV": 1.35, "stable_charges": [1, 0, -1], "transition_levels": [{"charges": "+1/0", "above_valence_band_eV": 0.4, "below_conduction_band_eV": 0.94}, {"charges": "0/-1", "above_valence_band_eV": 0.98, "below_conduction_band_eV": 0.37}]}, "ground_state": {"method": "r²SCAN+rVV10", "program": "our DFT code", "energy_above_hull_meV_per_atom": 1, "magnetic_order": "none"}, "notes_on_the_results": {"notes": ["Charges from +1 to −1 were calculated, in a supercell of 48 atoms whose images lie 11.4 Å apart. There, at one mean-value k-point, away from Γ, VASP relaxed 13 defect structures with PBEsol, and then, with r²SCAN+rVV10, the best at each charge that the defect held. A relaxation stops, often at its first step in the second functional, once it is predicted to gain under 4 meV more in the first or 8 meV in the second, and that gain is counted. One that runs out of steps may have up to 50 meV left. The size correction (after Kumagai and Oba) uses a static permittivity of 12.1 to 19.0 by axis. Of three sites it is on the one that is lowest at a charge of +1, by 0.06 and 0.40 eV in PBEsol. Its other charges were started only there, and on another site its levels may differ. Of the five sites that Se has, only three were calculated.", "VASP then ran DD-RSH-CAM on three of the defect's structures and on the perfect cell, with the atoms held. Those are the states that were stable in r²SCAN or might become so, and the hybrid hasn't tested any other charge. The valence-band top is the perfect cell's highest level, moved by r²SCAN's step from its k-point to the true top, and the gap of 1.3 eV is DD-RSH-CAM's by our DFT code. These values leave out spin–orbit coupling, which narrows the ground state's gap by 0.03 eV. DD-RSH-CAM's share of exact exchange falls from 100% at short range to 8% at long range, which is the inverse of the crystal's electronic permittivity, and is half way between at 0.4 Å.", "As the Fermi level rises through the gap, the defect's charge goes from +1 to 0, then −1. (+1/0) lies 0.40 eV above the valence-band top and 0.94 eV below the conduction-band bottom. (0/−1) lies 0.98 eV above the valence-band top and 0.37 eV below the conduction-band bottom.", "Counting from the valence-band top, the study from r²SCAN+rVV10's energies, in HSE06's gap of 1.4 eV, has (+1/0) at 0.32 eV; (0/−1) at 0.80 eV. That puts (+1/0) 1.06 eV and (0/−1) 0.58 eV below HSE06's conduction-band bottom.", "At a charge of +1, it has 1 Te at 2.00 Å, where Se had 1 Se at 2.41 Å and 1 Te at 2.61 Å (of which 1 Se is now 3.12 Å away), and lies 0.8 Å off the site, and one Se atom has moved 0.7 Å away from the defect's site. At a charge of 0, with one unpaired electron and 60% of the atoms' spin on one Se, it has 1 Te at 1.99 Å, where Se had 1 Se at 2.41 Å and 1 Te at 2.61 Å (of which 1 Se is now 3.05 Å away), and lies 0.8 Å off the site. At a charge of −1, it has 1 Te at 1.98 Å, where Se had 1 Se at 2.41 Å and 1 Te at 2.61 Å (of which 1 Se is now 3.12 Å away), and lies 0.9 Å off the site.", "At a charge of −1, DD-RSH-CAM leaves a force of 0.8 eV/Å, net of any in the perfect cell, on an atom, so that state might gain up to some tenths of an eV by relaxing.", "The remaining notes are on the crystal's structure and ground state.", "The crystal's relaxation began in space group P1 with 6 atoms in the primitive cell, and ended within 0.03 Å of the higher symmetry of space group C2."]}, "run_times": {"this_property": ["Our DFT code, r²SCAN DFPT permittivity and Born charges with their ground state (6 atoms, 168 k-points, 1,014-point k-mesh for the density and further k-points of its own for the field's response): 3.9 min on 16 vCPUs (AMD EPYC).", "Our DFT code, RPA@r²SCAN dielectric matrix at one q-point with its ground state (6 atoms, 4 k-points, 699 empty bands, 150 eV screening cutoff): 11 s on 16 vCPUs (AMD EPYC).", "Our DFT code, DD-RSH-CAM single point (6 atoms, 96 k-points): 2.1 min on 16 vCPUs (AMD EPYC).", "Our DFT code, DD-RSH-CAM's screened stand-in single point with band energies (6 atoms, 96 k-points, bands at 6 k-points): 3.8 min on 16 vCPUs (AMD EPYC).", "Our DFT code, r²SCAN single point, 2 runs (6 atoms): 14 s (60 k-points) and 28 s (252 k-points) on 4 vCPUs (Intel Xeon).", "Our DFT code, r²SCAN single point with band energies, 5 runs (6 atoms): from 8 s (60 k-points, bands at 15 k-points) to 53 s (60 k-points, bands at 166 k-points) on 4 vCPUs, summing to 2.1 min.", "Our DFT code, HSE06 single point with band energies (6 atoms, 96 k-points, bands at 7 k-points): 2.3 min on 16 vCPUs (Intel Xeon).", "Our DFT code, r²SCAN DFPT Γ-point phonons, permittivity and Born charges with their ground state (6 atoms, 168 k-points, 1,014-point k-mesh for the density and further k-points of its own for the field's response): 5.0 min on 16 vCPUs (Intel Xeon).", "pydefect, finite-size charge corrections, 14 runs: 2 to 4 s each on 4 vCPUs (AMD EPYC), summing to 37 s.", "Its runs, timed or not, include those on the perfect crystal, and the semilocal search for the defect's structures."]}}